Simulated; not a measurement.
{"formula": "AgAu4Zn8", "space_group": "Pmm2", "property": "plasma frequency and Fermi velocity", "method": {"name": "r²SCAN", "program": "The DFT code and BoltzTraP2 26.3.1", "known_error": "In our tests on 28 metals, its plasma frequencies missed the measured ones by 13% in the median and were mostly too high, most of all in the magnets Fe and FeSn, at 1.7 and 2.6 times the measured."}, "notes": ["BoltzTraP2 interpolated the bands from 1258 irreducible k-points. The sums over the Fermi surface are at 300 K, without spin–orbit coupling. The plasma frequency is Drude's, unscreened. All electrons are taken to have one mean free path λ, which isn't calculated. Correlations that make electrons heavier are left out."], "structure": {"cell": {"a": 2.906, "b": 4.282, "c": 16.521}, "sites": [["Ag", "1a", 0, 0, 0], ["Au", "1a", 0, 0, 0.2697], ["Au", "1b", 0, 0.5, 0.4585], ["Au", "1c", 0.5, 0, 0.7028], ["Au", "1d", 0.5, 0.5, 0.9018], ["Zn", "1a", 0, 0, 0.562], ["Zn", "1a", 0, 0, 0.8446], ["Zn", "1b", 0, 0.5, 0.1067], ["Zn", "1b", 0, 0.5, 0.7502], ["Zn", "1c", 0.5, 0, 0.136], ["Zn", "1c", 0.5, 0, 0.4139], ["Zn", "1d", 0.5, 0.5, 0.3088], ["Zn", "1d", 0.5, 0.5, 0.5997]], "relaxed_in": "r²SCAN", "starting_structure": "a calculated one from the Alexandria database"}, "values": {"plasma_frequency_eV": 6.3, "rms_fermi_velocity_1e5_m_per_s": 9.79, "resistivity_times_mean_free_path_1e-16_ohm_m2": 13.0, "lowest_plasma_frequency_eV": 4.68, "highest_plasma_frequency_eV": 7.47, "resistivity_times_mean_free_path_along_best_axis_1e-16_ohm_m2": 9.99, "resistivity_times_mean_free_path_along_worst_axis_1e-16_ohm_m2": 21.8}, "ground_state": {"method": "r²SCAN", "program": "dft", "energy_above_hull_meV_per_atom": 63, "magnetic_order": "none"}, "notes_on_the_results": {"notes": ["The plasma frequency is 7.47 eV along b, 6.44 along a and 4.68 along c, with a root mean square of 6.30. On their own k-mesh, these sums have 0.25 states per eV and atom at the Fermi level.", "The resistivity times λ is 9.99 × 10⁻¹⁶ Ω m² along b, 11.8 along a and 21.8 along c, with a harmonic mean of 13.0."]}, "run_times": {"this_property": ["r²SCAN single point with band energies, 8 runs (13 atoms, 220 k-points): from 21 s (bands at 84 k-points) to 2.1 min (bands at 629 k-points) on 16 vCPUs, summing to 7.0 min.", "BoltzTraP2, band interpolation and Boltzmann transport, 4 runs (13 atoms, 8 bands): from 13 s (192 irreducible k-points) to 21 s (1,258 irreducible k-points) on 4 vCPUs (Intel Xeon), summing to 64 s.", "Together these used 1.9 vCPU-hours."]}}